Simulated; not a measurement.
{"formula": "Ru2CrSi", "space_group": "P4/mmm", "property": "magnetocrystalline anisotropy and orbital moments", "method": {"name": "r²SCAN with spin–orbit coupling, in the projected form, by second variation, summed by tetrahedra", "program": "dft", "known_error": "On 20 ferromagnetic metals in our tests, given their measured structures and orders, it had the measured easy direction for 16 and the anisotropy constant within a factor of two for 10, but another order can reverse its sign. r²SCAN has no unique form for spins that can tilt. On 60 random magnets with small cells, in the DFT code but with smearing, older PAW data and coarser k-meshes, the spin–orbit part in its multicollinear form, which we trust less, differed from the projected form's by a median of 21%, and had the other sign for 6. In the projected form, second variation came within 10% of self-consistent runs for 56 of the 58 of those that had both."}, "notes": ["The anisotropy is for 0 K, and includes the dipolar energy. We haven't tested the orbital moments against measurements.", "The remaining notes are on the crystal's structure and ground state.", "r²SCAN puts the magnetic metals Cr, Fe and Co too low in energy beside many of their compounds, so one that has been made can seem unstable, most of all where that element is among its competing phases.", "r²SCAN can give a metal moments that are too large, or that the real one lacks, and can choose the wrong order."], "values": {"anisotropy_constant_MJ_per_m3": -0.36, "anisotropy_energy_meV_per_magnetic_atom": -0.12, "easy_plane_at_right_angles_to": "c", "direction_is_clear_of_the_k_point_error": true, "orbital_moments_μB": {"spins along c": {"Cr": -0.016}, "spins along a": {"Cr": -0.015}}}, "structure": {"cell": {"a": 4.164, "c": 2.951}, "sites": [["Ru", "2e", 0, 0.5, 0.5], ["Cr", "1a", 0, 0, 0], ["Si", "1c", 0.5, 0.5, 0]], "relaxed_in": "r²SCAN", "starting_structure": "a calculated one from the Open Quantum Materials Database"}, "ground_state": {"method": "r²SCAN", "program": "dft", "energy_above_hull_meV_per_atom": 103, "magnetic_order": "antiferromagnetic"}, "notes_on_the_results": {"notes": ["In the calculated order, spins are opposed in all of the Cr–Cr pairs at 2.95 Å and in all at 4.16 Å. The real crystal's pattern can be another.", "Spin–orbit coupling is added to the collinear state by second variation. In r²SCAN the spin moments within atomic spheres are Cr ±2.47 μB.", "The spins lie in the plane at right angles to c. Along c they cost 0.115 meV per magnetic atom more, so K = −0.360 MJ/m³, to within about 0.007 from the k-points and how they are summed.", "In meV per magnetic atom, the energy along a less that along c is made of −0.086 from spin–orbit coupling in second variation with smearing, −0.001 from removing the smearing and −0.028 from the dipolar fields between the atoms (without a sample's shape). Half the change in each element's spin–orbit energy is Ru −0.041, Cr −0.047, Si −0.002. That splits what two elements cause together equally between them, and would add up to the first part if second order were exact.", "Orbital moments are means over a site's atoms, projected on orthogonalised (Löwdin) atomic orbitals, in second variation, and positive where parallel to the atom's spin.", "The dipolar part is summed over the spin density of the run without spin–orbit coupling. It leaves out each atom's field on itself, taking an atom to be all the points that lie nearest to it. With touching spheres as the atoms, it would be −0.029 meV per magnetic atom, in place of −0.028.", "In its projected form, r²SCAN sees the spin density only along the direction that is being tested, so a tilt of the spins away from that direction has no exchange field.", "The finest k-mesh has 4,096 points. The directions' energies are summed on it by tetrahedra, which have no smearing but converge more slowly with the k-mesh. The density, the spin and orbital moments and the elements' shares have a Gaussian smearing of 0.1 eV. The PAW data and the cutoff, of 528 eV, are the defaults of the DFT code.", "The remaining notes are on the crystal's structure and ground state.", "The crystal lies 103 meV per atom above another structure of this formula, one from the Materials Project in space group Fm-3m."]}, "run_times": {"this_property": ["r²SCAN single point (8 atoms, 8×8×8 k-mesh, spin-polarised): 17 s on 4 vCPUs (Intel Xeon).", "NumPy and SciPy, dipolar sum over the spin density: 4 s on 4 vCPUs (Intel Xeon).", "r²SCAN single point with force-theorem magnetic anisotropy, continued from the converged state (8 atoms, 8×8×8 k-mesh, 16×16×16 k-mesh for the non-self-consistent bands, spin-polarised): 3.0 min on 4 vCPUs (Intel Xeon).", "Together these used 13 vCPU-minutes."]}}